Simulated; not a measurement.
{"material": "amorphous Si₁₉In₁₄As₇Se₆₀", "nominal_atomic_percent": {"As": 7.0, "In": 14.0, "Se": 60.0, "Si": 19.0}, "how_its_cells_were_made": "A learned potential (a NEP) cooled 6 melts of about 100 atoms (starting temperature 1200 K) at 0.7 K/ps, under 0.3 GPa, and another, PET-MAD, annealed them. VASP, in r²SCAN+rVV10 without spin, then relaxed each glass's atoms and volume at 0 K. The melts were cooled under a load, which was chosen to bring six trial glasses near their measured densities. So fast a quench leaves more disorder than a real glass has, and the composition may really crystallise or unmix.", "cell": "Number 5 of 6. One cell's values scatter about the glass's.", "atoms_in_the_cell": {"As": 7, "In": 13, "Se": 59, "Si": 19}, "structure": {"method": "A learned potential's quench, last relaxed in r²SCAN+rVV10 by our DFT code.", "cubic_cell_side_angstrom": 14.383, "positions_angstrom": {"As": [[4.06, 2.42, 7.0], [6.28, 8.98, 14.32], [5.79, 2.22, 5.27], [1.12, 9.57, 8.68], [6.83, 4.36, 6.12], [13.46, 13.57, 5.93], [3.3, 4.78, 6.87]], "In": [[14.08, 2.61, 7.34], [5.79, 1.62, 8.9], [9.7, 1.15, 5.61], [8.97, 10.03, 2.04], [11.25, 6.34, 9.2], [2.57, 0.14, 7.39], [7.16, 9.81, 6.59], [0.92, 4.47, 11.51], [4.94, 8.09, 10.3], [2.72, 1.66, 10.87], [10.57, 11.94, 4.96], [7.89, 5.36, 0.42], [10.87, 2.02, 13.82]], "Se": [[3.65, 5.31, 4.48], [2.87, 12.25, 6.24], [0.76, 0.99, 9.04], [14.08, 8.35, 2.97], [13.6, 4.76, 9.42], [5.83, 5.28, 13.26], [9.92, 4.55, 1.84], [7.47, 8.45, 10.65], [3.64, 7.15, 1.49], [11.47, 2.13, 7.57], [3.13, 4.15, 10.32], [3.34, 7.87, 12.3], [11.4, 10.97, 2.11], [9.06, 4.08, 5.27], [11.74, 6.94, 0.39], [12.54, 10.4, 5.6], [12.56, 11.01, 12.27], [6.35, 3.25, 10.76], [0.87, 4.68, 6.15], [6.75, 7.52, 3.71], [4.84, 10.58, 2.98], [10.73, 13.8, 13.5], [8.48, 8.08, 0.21], [11.71, 4.03, 12.37], [9.02, 5.08, 9.26], [12.5, 13.78, 9.95], [4.27, 12.05, 13.86], [3.94, 1.64, 13.71], [11.9, 10.23, 8.87], [1.88, 7.51, 7.65], [4.15, 14.15, 9.79], [6.37, 3.97, 2.43], [0.53, 1.01, 5.39], [9.18, 11.86, 10.7], [12.48, 7.07, 7.01], [4.67, 9.15, 6.16], [3.34, 10.3, 9.49], [5.55, 6.2, 8.61], [10.69, 7.69, 3.75], [9.89, 13.27, 7.3], [11.24, 7.62, 11.43], [8.19, 11.05, 4.43], [8.28, 2.69, 13.87], [0.39, 6.21, 13.24], [12.62, 1.67, 1.35], [0.36, 8.37, 10.6], [7.83, 12.04, 0.8], [8.61, 1.08, 3.17], [11.82, 14.18, 4.27], [9.56, 1.34, 10.58], [5.03, 14.04, 2.27], [8.74, 7.86, 7.12], [6.32, 11.74, 8.16], [0.48, 1.92, 12.42], [13.12, 4.79, 3.35], [7.1, 0.8, 6.71], [6.97, 14.11, 12.29], [1.41, 14.12, 0.86], [1.48, 3.54, 1.43]], "Si": [[12.44, 6.82, 2.55], [3.66, 13.99, 0.46], [12.63, 9.26, 10.81], [12.9, 5.13, 13.95], [4.81, 7.17, 13.86], [7.71, 1.84, 11.83], [5.36, 8.53, 2.1], [8.53, 3.32, 3.12], [12.2, 9.45, 3.61], [11.91, 14.23, 7.78], [5.91, 5.44, 4.18], [11.44, 11.81, 10.45], [0.01, 6.19, 7.75], [5.64, 12.01, 1.35], [7.71, 6.94, 8.94], [13.54, 3.71, 1.36], [1.71, 1.81, 14.36], [9.21, 13.81, 11.84], [4.33, 10.97, 7.44]]}}, "density": {"method": "The volume that VASP's r²SCAN+rVV10 gave after the learned potential's quench.", "known_error": "It was about 4% under the measured density in 32 chalcogenide glasses and films.", "g_per_cm3": 4.02}, "thermal_conductivity": {"method": "Calculated by the harmonic theory of Allen and Feldman, in r²SCAN+rVV10 without spin, by our plane-wave PAW DFT code. That relaxed the cell's atoms again at its volume, to 0.003 eV/Å, and found its force constants by perturbation theory, at 300 eV and Γ. They were interpolated to 4×4×4 wavevectors, with the long-ranged forces of the Born charges. A mode's diffusivity sums its couplings to the others by the heat flux, and we gave that sum's delta function a Gaussian's standard deviation of 0.46 meV, which is four spacings of the lower half of the modes. The modes have Bose–Einstein statistics, and the structure is frozen at every temperature. Anharmonicity, the long free paths of sound waves, any electrons' heat and a film's interfaces are left out.", "known_error": "It usually reads low, and it failed its check on changes. For about 35 chalcogenide glasses and films at room temperature, it gave a median of about 0.75 of the measured value, and 0.6 to 1.15 for eight in ten. Most bulk selenides read about 0.7, as did Ge₂Sb₂Te₅, the best-measured film, while one laboratory's films and two Te-rich glasses mostly read high. It followed the changes among bulk Ge–Ga–Se glasses, but among like tellurides it did worse than assuming none. Other temperatures are unchecked, and many such glasses soften or crystallise below 600 K.", "at_300_k_w_per_m_k": 0.159, "along_x_y_and_z_at_300_k_w_per_m_k": [0.158, 0.183, 0.135], "by_temperature_w_per_m_k": {"100 K": 0.137, "150 K": 0.148, "200 K": 0.153, "250 K": 0.157, "300 K": 0.159, "400 K": 0.161, "500 K": 0.162, "600 K": 0.163}}, "dielectric_response": {"method": "Perturbation theory in r²SCAN+rVV10 by our DFT code, on one shifted k-point, with the ions' part from the harmonic modes at Γ. One soft mode can dominate that part in a cell.", "known_error": "These weren't checked against measurements, and defect levels in a quenched cell's gap can inflate them. In 99 chalcogenide cells the electronic constant was a median 6% above that of a method in VASP, and the static one 9%.", "electronic_dielectric_constant": 5.93, "static_dielectric_constant": 10.1, "mean_born_charges_e": {"As": 0.62, "In": 2.8, "Se": -1.42, "Si": 2.26}}, "run_times": ["r²SCAN+rVV10 relaxation, perturbation theory with a field and Allen–Feldman sums in our DFT code (98 atoms): 649 s on 16 vCPUs (AMD EPYC)."]}